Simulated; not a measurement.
{"formula": "RbAcSnSe3", "space_group": "P2_1/m", "property": "orbital make-up of the electronic states", "method": {"name": "r²SCAN+rVV10, with Löwdin's projections of the states", "program": "our DFT code", "known_error": "In our tests on 61 crystals, our DFT code and VASP agreed within 0.05 eV on a centre and 1 point on a share nine times in ten, but another choice of orbitals often changes a share by 10 to 60% of itself, and typically moves a centre by 0.1 eV, or by 0.3 for an early metal's d and 0.7 for a metal's p."}, "notes": ["Our DFT code projects the states on free atoms' orbitals, made orthogonal by Löwdin's method, and our own script averages over energy, so counts and shares are approximate.", "A shell's centre is the mean energy of the middle 80% of its filled states, over all its element's atoms, and its marks are the means around their 10% and 90% points. Its count includes its share of the bonds, so a formally empty shell has one too.", "Energies are from the valence-band top, and states are counted down to −12 eV, or −17 for Rb 4p, Ac 6d, Sn 5s, Sn 5p and Se 4p. A shell may have gaps between its marks, so its centre is a mean and needn't be a level. Weight in a distant band can pull a mark far out, and the centre too.", "The shares of the highest filled and the lowest empty state are means over any states that are degenerate with them. Those within 0.3 eV can differ, since a flatter band nearby can outweigh that state.", "The rest of the states lies in shells that aren't named, such as most elements' outer s, or in no orbital, as between the atoms. Most metals' empty p shells aren't projected on, so their neighbours' counts and shares take in part of that weight.", "The d shell of Ac is wide enough to take in part of the neighbours' states, so its weight in the filled states can be too high.", "The f shell of Ac is empty in the free atom, so its count is mixed in from other states, and its weight in the filled states depends much on the projection.", "These states are calculated without spin–orbit coupling, which would split Rb 4p, Se 4p and Sn 5p.", "The remaining notes are on the crystal's structure and ground state.", "The gap in r²SCAN+rVV10 is typically 20 to 30% too narrow, by our tests."], "structure": {"cell": {"a": 8.855, "b": 4.37, "c": 11.714, "beta": 104.44}, "sites": [["Rb", "2e", 0.2536, 0.25, 0.2865], ["Ac", "2e", 0.6622, 0.25, 0.1503], ["Sn", "2e", 0.1328, 0.25, 0.5602], ["Se", "2e", 0.0781, 0.25, 0.7718], ["Se", "2e", 0.5888, 0.25, 0.8807], ["Se", "2e", 0.6642, 0.25, 0.419]], "relaxed_in": "r²SCAN+rVV10", "starting_structure": "a calculated one from the Alexandria database"}, "values": {"filled_shells": {"Rb 4p": {"electrons_per_atom": 6.0, "centre_eV": -10.92, "lower_mark_eV": -11.2, "upper_mark_eV": -10.8}, "Ac 6d": {"electrons_per_atom": 1.8, "centre_eV": null, "lower_mark_eV": null, "upper_mark_eV": -1.3}, "Ac 5f": {"electrons_per_atom": 0.4, "centre_eV": -2.14, "lower_mark_eV": -9.3, "upper_mark_eV": -0.8}, "Sn 5s": {"electrons_per_atom": 1.7, "centre_eV": -5.92, "lower_mark_eV": -9.5, "upper_mark_eV": -0.6}, "Sn 5p": {"electrons_per_atom": 2.0, "centre_eV": null, "lower_mark_eV": null, "upper_mark_eV": -0.9}, "Se 4p": {"electrons_per_atom": 4.7, "centre_eV": -1.88, "lower_mark_eV": -3.6, "upper_mark_eV": -0.9}}, "shares_within_0.3_eV_of_the_valence_band_top_percent": {"Se 4p": 55, "Sn 5s": 25, "Sn 5p": 10, "Ac 6d": 4, "Ac 5f": 2, "the rest": 4}, "shares_within_0.3_eV_of_the_conduction_band_bottom_percent": {"Sn 5p": 54, "Se 4p": 18, "Sn 5s": 12, "Ac 5f": 2, "Ac 6d": 1, "the rest": 13}, "shares_of_the_highest_filled_state_percent": {"Se 4p": 56, "Sn 5s": 26, "Sn 5p": 7, "Ac 6d": 5, "Ac 5f": 2, "the rest": 3}, "shares_of_the_lowest_empty_state_percent": {"Sn 5p": 56, "Se 4p": 14, "Sn 5s": 10, "Ac 5f": 2, "Ac 6d": 1, "the rest": 18}}, "ground_state": {"method": "r²SCAN+rVV10", "program": "our DFT code", "energy_above_hull_meV_per_atom": 61, "magnetic_order": "none"}, "notes_on_the_results": {"notes": ["Part of Ac 6d lies far down, among the s bands, which pull its lower mark down to −12.1 eV, and can pull its centre too, which comes out at −3.50 eV, so neither is given as a value.", "Part of Sn 5p lies far down, among the s bands, which pull its lower mark down to −10.9 eV, and can pull its centre too, which comes out at −3.45 eV, so neither is given as a value.", "The highest energy at which Rb 4p holds most of the states is −10.72 eV, and the next band begins 3.35 eV above that."]}, "run_times": {"this_property": ["Our DFT code, r²SCAN+rVV10 single point with density of states (12 atoms, 54 k-points, 455-point k-mesh for the density of states): 93 s on 16 vCPUs (Intel Xeon)."]}}